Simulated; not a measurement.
{"formula": "YBi2O4Cl", "space_group": "P4/mmm", "property": "relaxed structure and formation energy", "method": {"name": "r²SCAN", "program": "dft", "known_error": "On oxides and halides in our tests, it missed measured formation enthalpies by 0.07 eV per atom and volumes by 1% on average. Its competing phases and elements may have used any of our builds. Put on one zero, their energies agreed within 0.13 meV per atom in nine of ten, but about one magnetic run in fifty ended in another state."}, "notes": ["A learned potential took the relaxation's first steps, and DFT finished it. No distortion of lower symmetry was looked for, except any that an order of spins or orbitals brings, so the crystal may be unstable against one.", "The values with spin–orbit coupling rest on a further run, with no atom moved. All the others leave it out. In our tests on four compounds of Pb, formation energies lay 0.12 eV per atom below measured enthalpies on average without the coupling, and 0.03 below with it.", "The hull is built from a list of measured and predicted phases of these elements, in the same method. Most of those were relaxed by a learned potential and then loosely by DFT, which in a few left the potential's cell as it was.", "In our tests the cohesive energies of 22 transition metals missed by 0.4 eV per atom on average, and a compound carries its elements' errors in proportion.", "Without spin–orbit coupling, which lowers free atoms of Tl, Pb, Bi and Po, the cohesive energy is too high.", "Our list of phases has no other structure of this formula, so none was compared.", "The gap in r²SCAN is typically 20 to 30% too narrow, by our tests.", "With spin–orbit coupling a gap in r²SCAN is usually too narrow, so it needn't be nearer the real one than the gap without."], "structure": {"cell": {"a": 3.86, "c": 8.981}, "sites": [["Y", "1a", 0, 0, 0], ["Bi", "2h", 0.5, 0.5, 0.2773], ["O", "4i", 0, 0.5, 0.1538], ["Cl", "1b", 0, 0, 0.5]], "relaxed_in": "r²SCAN", "before_relaxation": {"source": "a measured one from the Crystallography Open Database", "space_group": "P4/mmm", "cell": {"a": 3.849, "c": 8.885}, "sites": [["Y", "1a", 0, 0, 0], ["Bi", "2h", 0.5, 0.5, 0.2807], ["O", "4i", 0, 0.5, 0.154], ["Cl", "1b", 0, 0, 0.5]]}}, "values": {"formation_energy_eV_per_atom": -2.235, "energy_above_hull_meV_per_atom": 0, "cohesive_energy_eV_per_atom": 4.9, "band_gap_eV": 1.87, "gap_is_direct": false, "least_direct_gap_eV": 2.16, "density_g_per_cm3": 7.52, "volume_Å3_per_atom": 16.73, "magnetic_order": "none", "formation_energy_with_spin_orbit_eV_per_atom": -2.126, "band_gap_with_spin_orbit_eV": 1.68, "least_direct_gap_with_spin_orbit_eV": 1.98, "dimensions_of_bonding": 3, "is_polar": false, "nearest_neighbours_Å": {"Bi–O": 2.23, "Y–O": 2.37, "Bi–Cl": 3.38}, "neighbours": {"Y": "8 O at 2.37 Å [YO₈ cube]", "Bi": "4 O at 2.23 Å and 4 Cl at 3.38 Å", "O": "2 Bi at 2.23 Å and 2 Y at 2.37 Å", "Cl": "8 Bi at 3.38 Å"}, "shortest_distances_of_other_pairs_Å": {"Y–Bi": 3.69, "Y–Y": 3.86, "Bi–Bi": 3.86}, "lowest_mixture_of_other_formulas": [{"formula": "Bi4O5Cl2", "space_group": "P2_1", "share_of_atoms": 0.688, "formation_energy_eV_per_atom": -1.378, "structure_is_by_analogy": true}, {"formula": "Y2O3", "space_group": "Ia-3", "share_of_atoms": 0.312, "formation_energy_eV_per_atom": -3.871, "structure_is_from": "the Materials Project"}], "energy_above_that_mixture_meV_per_atom": -78}, "measured": ["Measured at an unlisted temperature: a = 3.849 Å and c = 8.885 Å (Schmidt et al., Zeitschrift für anorganische und allgemeine Chemie 626, 125, 2000; COD 1526499). The relaxed volume is 1.7% larger. In the measured cell, the relaxed fractional coordinates put every atom within 0.03 Å of its measured place.", "The measured optical gap is 2.5 eV, from a Tauc plot that assumes an indirect gap, at an unstated temperature, by diffuse reflectance, on a powder, taken here to be of the form with space group P4/mmm (Gabov et al., Chemical Science, 2024).", "Measured: volume 16.46 Å³/atom (diffraction)."], "notes_on_the_results": {"notes": ["Through its 8 O, Y shares edges with 4 Y and 8 Bi. Through its 4 O and 4 Cl, Bi shares faces with 5 Bi, edges with 4 Y and 4 Bi, and corners with 8 Bi.", "The formation energy is relative to hcp Y (ferromagnetic in r²SCAN, unlike the real metal; the moments lower that metal by about 40 meV per Y atom), rhombohedral Bi, O₂ molecules and Cl₂ molecules.", "The relaxed crystal is itself among the listed phases, one from the Materials Project, and the Materials Project or the COD lists a sample in its space group.", "No moments survive from a start with parallel spins.", "The band gap is indirect, from R to Γ. The least direct gap lies at Γ."]}, "run_times": {"relaxation_and_ground_state": ["r²SCAN single point, 2 runs (8 atoms): 4 s (75 k-points) and 8 s (72 k-points, spin-polarised) on 4 vCPUs (AMD EPYC).", "r²SCAN relaxation, 2 runs (8 atoms): 7 s (294 k-points, 2 steps) and 9 s (72 k-points, 6 steps) on 4 vCPUs (AMD EPYC).", "r²SCAN single point with band energies, 3 runs (8 atoms, 72 k-points): from 6 s (bands at 64 k-points) to 7 s (bands at 14 k-points) on 4 vCPUs, summing to 19 s.", "r²SCAN+SOC single point with band energies (8 atoms, 75 k-points, bands at 12 k-points): 7 s on 4 vCPUs (AMD EPYC).", "r²SCAN+SOC single point with band energies (8 atoms, 75 k-points, with a search for the band edges over many further k-points): 4 s on 16 vCPUs (AMD EPYC).", "Together these used 4.7 vCPU-minutes."]}}